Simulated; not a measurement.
{"formula": "CsTlSnCl6", "space_group": "P312", "property": "spin–orbit splittings at the band edges", "method": {"name": "r²SCAN with spin–orbit coupling", "program": "dft", "known_error": "In our tests on 11 semiconductors with no atom heavier than tellurium, r²SCAN's split-off energies were typically 5% under the measured ones (in Carrier and Wei, arXiv:cond-mat/0403409), while its gaps are usually too narrow, and its spin splittings have had only one test against measurement (Sakano et al., arXiv:1205.3005)."}, "notes": ["The bands, and so the gap, were made self-consistent with spin–orbit coupling, with no atom moved.", "Coordinates of k are in the reciprocal axes of the conventional cell.", "The remaining notes are on the crystal's structure and ground state.", "Without spin–orbit coupling, the gap in r²SCAN+rVV10 of a halide of Tl or Pb is typically about 10% too narrow."], "structure": {"cell": {"a": 7.659, "c": 6.476}, "sites": [["Cs", "1a", 0, 0, 0], ["Tl", "1d", "1/3", "2/3", 0.5], ["Sn", "1f", "2/3", "1/3", 0.5], ["Cl", "6l", 0.4095, 0.0691, 0.7195]], "relaxed_in": "r²SCAN+rVV10", "starting_structure": "a calculated one from the Alexandria database"}, "values": {"r²SCAN_gap_without_the_coupling_eV": 3.05, "r²SCAN_gap_with_the_coupling_eV": 3.03, "valence_top_at": "near k = (0.33, 0.33, 0.25)", "conduction_bottom_at": "Γ", "valence_spin_splitting_meV": 19, "conduction_spin_splitting_meV": 0, "conduction_spin_splitting_coefficient_α_eV_Å": "under 0.05"}, "ground_state": {"method": "r²SCAN+rVV10", "program": "dft", "energy_above_hull_meV_per_atom": 117, "magnetic_order": "none"}, "notes_on_the_results": {"notes": ["Without the coupling, neither edge is a threefold level that lies clear of the other bands, so no split-off energy is given.", "Spins at the valence edge: the band's two branches lie 19 meV apart, with their spins along [0 0 1]. The edge is a valley away from the k-points at which time reversal makes them meet, so it has no linear coefficient. Of such points the band comes nearest to the edge at L, 71 meV lower, near which its branches part by 2αk, with α of 0.06 eV Å roughly along [0 1 0], under 0.05 along [2 1 0], and next to nothing at right angles to both.", "Spins at the conduction edge: the band's two branches lie within 1 meV of each other. Near Γ they have no splitting that is linear in k, or one with a coefficient under 0.05 eV Å."]}, "run_times": {"this_property": ["r²SCAN single point, 2 runs (9 atoms): 13 s (36 k-points) and 21 s (150 k-points) on 4 vCPUs (AMD EPYC).", "r²SCAN single point with band energies, 2 runs (9 atoms, 36 k-points): 13 s (bands at 11 k-points) and 21 s (bands at 34 k-points) on 4 vCPUs (Intel Xeon).", "r²SCAN+SOC single point with band energies (9 atoms, 36 k-points, with a search for the band edges over many further k-points): 33 s on 16 vCPUs (Intel Xeon).", "Together these used 13 vCPU-minutes."]}}